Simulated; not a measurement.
{"material": "I4/mmm TiGa₃(112) on I4/mmm Hf₃Te₂(001)", "family": "joints between two conductors", "design": {"substrate": "Hf3Te2", "film": "TiGa3", "fit": 1}, "method": "One abrupt interface between two stoichiometric slabs in vacuum, at 0 K, with the film strained to the substrate. Indices are on the axes of each space group's standard setting. Each crystal was relaxed beforehand in r²SCAN+rVV10 in VASP. The learned potential PET-MAD ranked its faces and endings, and with D3 chose the arrangement, and but for magnetic metals and some other magnets set the film's thinning and inner displacements and each slab's far face, which DFT holds as they are. r²SCAN+rVV10 in our DFT code (PAW, 480 eV, dipole correction) relaxed up to 6 Å on each side of the interface, and the same atoms of each slab alone, for up to three pairs of endings. The values are those of the pair with the highest work of separation less the cost of its two cuts, which is the potential's less what the bare slabs gain in DFT.", "check_against_measurements": {"summary": "The works were compared with published values for 30 pairs. The 6 pairs of solid elements, whose values rest on estimated surface energies, were 0.27 J/m² off (root mean square), but the 24 of a metal on a carbide, nitride or boride, mostly measured as liquid drops and then raised by 28% (the median by which the solid metals' calculated surface energies exceed their liquids' measured surface tensions), were 1.3 J/m² too high on average, and their differences hardly beat predicting none (1.15 against 1.26 J/m²). The work functions of 41 faces, nearly all of elements, were 0.31 eV off, and 0.11 eV too low on average. Works between other compounds, and the distance, are unchecked. About a fifth of the library was added after this comparison: most of its magnets, ordered alloys and semimetals, every crystal of over 24 atoms, and those with Pr, Nd or a noble gas.", "properties": {"work of separation": {"bar": "missed, with an error in a change of 1.18 J/m², against a bar of 0.45 and 1.44 for predicting no change", "least_change_taken_as_resolved": "1.45 J/m²"}, "contact potential": {"bar": "missed, with an error in a change of 0.41 eV, against a bar of 0.30 and 0.82 for predicting no change", "least_change_taken_as_resolved": "0.45 eV"}}}, "warnings": ["Nothing tests how far the two crystals would react in time, or whether this interface could be grown. Other faces, endings or oxygen contents can give very different values."], "substrate": {"formula": "Hf3Te2", "space_group": "I4/mmm", "lattice_lengths_A": [3.68, 3.68, 18.276], "face": "(001)", "cells_in_the_ending": 1, "outer_planes_before_relaxing": "Te, Hf at 1.3 Å", "on_the_relaxed_bare_face": "each element's outermost atom lies at a depth of 0.0 Å for Te and 1.3 Å for Hf", "bare_work_function_eV": 4.13}, "film": {"formula": "TiGa3", "space_group": "I4/mmm", "lattice_lengths_A": [3.751, 3.751, 8.709], "face": "(112)", "cells_in_the_ending": 1, "outer_planes_before_relaxing": "TiGa₃, TiGa₃ at 2.3 Å", "on_the_relaxed_bare_face": "each element's outermost atom lies at a depth of 0.0 Å for Ga and 0.4 Å for Ti", "note": "The lattice lengths are the unstrained crystal's, and the bare levels the strained film's.", "bare_work_function_eV": 4.12}, "fit": "1 cell of TiGa₃(112) on 2 of Hf₃Te₂(001), with [1-10] along [1-10], in 27.1 Å² and 44 atoms; the film is strained by +2.1% and −1.9% in the plane and +0.1% along its normal", "values": {"work_of_separation_J_per_m2": 0.77, "shortest_distance_across_A": 2.9, "contact_potential_eV": -0.0}, "standard_errors": {}, "definitions": {"work_of_separation_J_per_m2": "The energy to part the interface into two relaxed slabs, with the film still strained.", "shortest_distance_across_A": "The shortest distance between an atom of the substrate and one of the film.", "contact_potential_eV": "The film's work function less the substrate's, on the bare faces that join."}, "search": ["the learned potential PET-MAD, with D3's dispersion, relaxed 32 placings, and has a work of separation of 0.90 J/m² for this one", "Hf₃Te₂ ends, before relaxing and in one cell of its face, in Te, Hf at 1.3 Å", "TiGa₃ ends, before relaxing and in one cell of its face, in TiGa₃, TiGa₃ at 2.3 Å"], "other_endings": [], "bonding": "shortest distance across 2.90 Å (Ti–Te, the film's atom first); contacts within 1.17 times their covalent radii and 0.7 Å of both atoms' shortest: Ti–Te 3.7 per nm² at 2.90 Å", "structure": {"cell_A": [[3.68, 3.68, 0.0], [-3.68, 3.68, 0.0], [0.0, 0.0, 43.2]], "symbols": "Te Hf Hf Hf Te Te Hf Hf Hf Te Te Hf Hf Hf Te Te Hf Hf Hf Te Ti Ga Ga Ga Ti Ga Ga Ga Ti Ga Ga Ga Ti Ga Ga Ga Ti Ga Ga Ga Ti Ga Ga Ga", "substrate_atoms": 20, "positions_from_the_learned_potential_A": [[-1.84, 5.52, 6.94], [-3.68, 3.68, 8.26], [-1.84, 5.52, 9.94], [0.0, 0.0, 11.64], [1.84, 1.84, 12.96], [0.0, 0.0, 16.04], [1.84, 1.84, 17.35], [3.68, 3.68, 19.07], [-1.84, 5.52, 20.72], [3.68, 3.68, 22.09], [-1.84, 1.84, 6.94], [0.0, 3.68, 8.26], [-1.84, 1.84, 9.94], [0.0, 3.68, 11.64], [-1.84, 1.84, 12.96], [0.0, 3.68, 16.04], [-1.84, 1.84, 17.35], [0.01, 3.68, 19.04], [-1.84, 1.84, 20.72], [0.01, 3.67, 22.03], [0.5, 3.32, 35.95], [-1.6, 1.74, 36.26], [-2.29, 4.35, 36.12], [-0.52, 6.11, 36.13], [-0.41, 0.55, 33.95], [1.49, 2.33, 33.8], [0.54, 5.12, 33.85], [-1.3, 3.28, 33.85], [-1.22, 5.04, 31.6], [-3.06, 3.2, 31.6], [-0.3, 2.28, 31.6], [1.54, 4.12, 31.6], [-2.07, 2.2, 29.38], [-0.21, 4.02, 29.33], [2.54, 3.1, 29.34], [0.71, 1.28, 29.34], [0.81, 3.0, 27.01], [-1.06, 1.18, 27.15], [-1.98, 3.93, 27.11], [-0.12, 5.78, 27.1], [-0.07, 0.19, 24.93], [-1.69, 5.49, 24.75], [0.92, 4.8, 24.82], [-0.99, 2.88, 24.82]], "relaxed_positions_A": [[-1.84, 5.52, 6.94], [-3.68, 3.68, 8.26], [-1.84, 5.52, 9.94], [0.0, 0.0, 11.64], [1.84, 1.84, 12.96], [0.0, 0.0, 16.04], [1.84, 1.84, 17.35], [3.68, 3.68, 19.07], [-1.84, 5.52, 20.76], [3.68, 3.68, 22.13], [-1.84, 1.84, 6.94], [0.0, 3.68, 8.26], [-1.84, 1.84, 9.94], [0.0, 3.68, 11.64], [-1.84, 1.84, 12.96], [0.0, 3.68, 16.04], [-1.84, 1.84, 17.35], [-0.0, 3.69, 19.05], [-1.84, 1.85, 20.76], [0.0, 3.68, 22.06], [0.52, 3.29, 36.06], [-1.57, 1.71, 36.37], [-2.27, 4.32, 36.23], [-0.5, 6.08, 36.24], [-0.39, 0.53, 34.06], [1.51, 2.3, 33.91], [0.56, 5.09, 33.96], [-1.27, 3.26, 33.96], [-1.2, 5.01, 31.71], [-3.04, 3.17, 31.71], [-0.28, 2.25, 31.71], [1.56, 4.1, 31.71], [-2.04, 2.17, 29.48], [-0.19, 4.0, 29.43], [2.56, 3.09, 29.45], [0.73, 1.25, 29.45], [0.83, 2.98, 27.08], [-1.07, 1.19, 27.23], [-1.97, 3.93, 27.21], [-0.12, 5.78, 27.21], [-0.06, 0.17, 25.03], [-1.7, 5.49, 24.76], [0.91, 4.79, 24.94], [-0.98, 2.88, 24.94]], "largest_force_eV_per_A": 0.019}, "run_times": ["structure search with the learned potential PET-MAD and D3 (44 atoms): 75 s on 16 vCPUs (Intel Xeon).", "r²SCAN+rVV10 relaxation of a slab in our DFT code, 3 runs (20 to 44 atoms): 61 to 222 s each on 16 vCPUs (AMD EPYC, Intel Xeon).", "r²SCAN+rVV10 single point of a slab in our DFT code, 3 runs (20 to 44 atoms): 29 to 75 s each on 16 vCPUs (AMD EPYC, Intel Xeon)."]}